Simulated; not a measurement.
{"formula": "LaYPd2", "space_group": "P2_1/m", "property": "optical response and colour of a metal", "method": {"name": "r²SCAN", "program": "dft", "known_error": "In our tests on 21 metals, its reflectance near 633 nm missed the measured one by 4 percentage points in the median, but by 19 to 28 in copper, TiN and AuAl₂, and in an earlier test by 38 in VN."}, "notes": ["The spectrum is that of independent particles, without local fields or spin–orbit coupling. The free electrons' damping isn't calculated, but taken as 0.1 eV. The transitions between bands are smeared by 0.1 eV, and their lifetimes, which would smooth peaks and dips, are left out.", "A reflectance is a flat surface's at normal incidence, and the colour is that of its mirror reflection in daylight. They and ε are means over polarisations. The film is free-standing and has that mean ε, and the sunlight is AM1.5G. The sphere is far smaller than the wavelength, and a value for a range is a mean over photon energy.", "r²SCAN misplaces the f levels of La, so the transitions from or to them are unreliable.", "The lowest plasmon is taken as the first energy at which ε₁ rises through zero with an ε₂ under 2, or under 5 if that zero is sharp. The strongest peak of energy loss can lie far higher. Over 8 eV ε₁ often grazes zero, so the plasmon can be many eV wide, and another zero could have counted. Its energy hasn't been tested against measurement."], "values": {"unscreened_plasma_energy_of_free_electrons_eV": 3.84, "least_unscreened_plasma_energy_over_polarisations_eV": 2.96, "polarisation_of_plasmon_and_onset": "in the direction in which the crystal conducts best", "lowest_plasmon_eV": 10.99, "interband_onset_eV": null, "reflectance_percent": {"450 nm": 42, "550 nm": 50, "633 nm": 51, "650 nm": 51}, "permittivity_at_633_nm": {"ε1": 0.14, "ε2": 16}, "interband_ε2": {"0.5 eV": 49, "0.75 eV": 37, "1 eV": 25, "1.25 eV": 16, "1.5 eV": 16, "2 eV": 16, "3 eV": 12, "5 eV": 7.4}, "colour_CIELAB": {"L*": 76, "a*": -1, "b*": 8, "C*": 8}, "sunlight_absorbed_by_an_opaque_piece_percent": 45, "daylight_through_a_10_nm_film_percent": 31, "width_of_hyperbolic_range_eV": 0.0, "absorption_of_a_small_sphere_in_water_um2_per_um3": {"400 to 700 nm": 19, "700 to 1350 nm": 7.6}, "mean_interband_ε2_from_800_to_2500_nm": 27}, "structure": {"cell": {"a": 5.657, "b": 4.646, "c": 7.719, "beta": 109.52}, "sites": [["La", "2e", 0.2269, 0.25, 0.4269], ["Y", "2e", 0.2279, 0.25, 0.9369], ["Pd", "2e", 0.6732, 0.25, 0.2746], ["Pd", "2e", 0.6731, 0.25, 0.8103]], "relaxed_in": "r²SCAN", "starting_structure": "a guess, made by putting other elements into another crystal's structure, and relaxing or resizing it with learned potentials"}, "ground_state": {"method": "r²SCAN", "program": "dft", "energy_above_hull_meV_per_atom": 5, "magnetic_order": "none"}, "notes_on_the_results": {"notes": ["The free electrons' plasma energy is 3.84 eV (4.7 along b, 3.7 along c and 3.0 perpendicular to the bc plane). The plasmon is given for light polarised in the direction in which the crystal conducts best. That polarisation's ε₁ first rises through zero at 2.33 eV, but with an ε₂ of 8.9 that is too damped to count as a plasmon. The lowest zero that is sharp, or has little loss, is the plasmon at 10.99 eV.", "For light polarised in the direction in which the crystal conducts best, the ε₂ of the transitions between bands is already over 1 at 0.3 eV, the lowest energy that is looked at, so no onset is given. A clear window, in which it stays under 1 just above the plasmon, is looked for only where the plasmon lies under 5 eV.", "At 633 nm, by axis, ε is −2.1 + 11i along b, −1.0 + 18i at 12° from c and 3.6 + 20i at 31° from a. Depending on the polarisation, the reflectance runs from 48 to 53%, a contrast of 5 points.", "The absorption of a small sphere of it in water has no strong, clear peak between 0.5 and 5 eV, but rises to 69 μm² per μm³ by 5 eV. The sphere's plasmon needs ε₁ near −3.5 and a small ε₂.", "From 2.86 eV to 3.64 eV, ε₁ is negative for one polarisation and positive for another, and that is the widest of several such stretches. But to count as hyperbolic it has to be larger in size than ε₂ in both, and no such range is 0.05 eV wide. Within that stretch it comes nearest at 3.08 eV, where ε is −2.3 + 12i at 4° from c and 2.3 + 12i along b."]}, "run_times": {"this_property": ["r²SCAN single point with independent-particle optics (8 atoms, 324 k-points, 167 bands, k·p interpolation between the k-points): 3.3 min on 4 vCPUs (AMD EPYC)."]}}